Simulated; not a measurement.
{"formula": "Cu2ZnGeTe2S2", "space_group": "Fmm2", "property": "electronic permittivity and Born charges", "method": {"name": "HSE06 perturbation theory, with the ions held, on the structure from r²SCAN", "program": "dft", "known_error": "In our tests of HSE06 on 19 crystals without moments, the electronic permittivity was typically 2% from the measured one, and at worst 35% too low."}, "notes": ["HSE06, or a U, can also open a gap in a crystal that is really a metal, and an insulator's response then doesn't apply to it.", "The indices and the reflectance, at normal incidence, hold well below the gap and above the vibrations, and the polarisability is by Clausius and Mossotti's relation. A single permittivity is a mean over directions, and the single index and the reflectance follow from the mean electronic permittivity. The principal indices are listed lowest first, and the birefringence is their spread.", "Tensors have x along a and y in the plane of a and b, and a Born tensor is that of the atom at its site's listed position, with a row for each direction of the field.", "The structure's stability wasn't tested in HSE06.", "The remaining notes are on the crystal's structure and ground state.", "The ground state's two gaps alone don't show whether spin–orbit coupling has inverted the bands.", "r²SCAN puts Cu's and Ag's filled d levels too high, so such a compound's gap is typically 0.6 to 1.1 eV too narrow, and can close."], "caution": "Some of these results are doubtful; see the notes after them.", "values": {"electronic_permittivity": 8.94, "refractive_index": 2.99, "principal_refractive_indices": [2.887, 3.038, 3.045], "birefringence": 0.158, "reflectance_below_the_gap": 0.249, "electronic_polarisability_Å3_per_formula_unit": 31.4, "electronic_permittivity_tensor": [[8.33, 0, 0], [0, 9.23, 0], [0, 0, 9.27]], "born_charges_e": [{"site": "Cu", "mean": 0.8, "tensor": [[0.84, 0.23, 0], [-0.13, 0.73, 0], [0, 0, 0.83]]}, {"site": "Zn", "mean": 2.24, "tensor": [[2.63, 0, 0], [0, 2.34, 0], [0, 0, 1.76]]}, {"site": "Ge", "mean": 2.71, "tensor": [[2.83, 0, 0], [0, 2.58, 0], [0, 0, 2.72]]}, {"site": "Te", "mean": -1.2, "tensor": [[-0.59, 0, 0], [0, -1.7, -0.24], [0, 0.01, -1.32]]}, {"site": "S", "mean": -2.08, "tensor": [[-2.98, 0, -0.03], [0, -1.49, 0], [0.26, 0, -1.75]]}]}, "structure": {"cell": {"a": 7.926, "b": 8.093, "c": 11.292}, "sites": [["Cu", "8b", 0.25, 0.25, 0], ["Zn", "4a", 0, 0, 0.2077], ["Ge", "4a", 0, 0, 0.7165], ["Te", "8c", 0, 0.2484, 0.3559], ["S", "8d", 0.2385, 0, 0.596]], "relaxed_in": "r²SCAN", "starting_structure": "a calculated one from the Open Quantum Materials Database"}, "ground_state": {"method": "r²SCAN", "program": "dft", "energy_above_hull_meV_per_atom": 87, "magnetic_order": "none"}, "notes_on_the_results": {"notes": ["The crystal has no gap in r²SCAN, and a separate run found one of 0.44 eV in HSE06. Band gap in HSE06, with spin–orbit coupling: 0.41 eV, against 0.44 eV without it. With it the least direct gap is 0.47 eV.", "Where the gap without exact exchange is narrow or closed, as it is here, HSE06's electronic permittivity can be far off."]}, "run_times": {"this_property": ["HSE06 single point (8 atoms, 4×4×4 k-mesh): 21 s on 16 vCPUs (AMD EPYC).", "HSE06 DFPT permittivity and Born charges with their ground state (8 atoms, 4×4×4 k-mesh, 8×8×8 k-mesh for the field's response in a reduced basis, 10×10×10 k-mesh for the sum of the electric susceptibility, 3×3×3 k-mesh for the exact exchange in that response): 19 min on 32 vCPUs (AMD EPYC).", "Together these used 10 vCPU-hours."]}}